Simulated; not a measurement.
{"property": "XPS core-level shifts at a defect", "host": "α-Al₂O₃", "formula": "Al2O3", "space_group": "R-3c", "defect": "Li on a site of Al", "symbol": "Li_Al(-2)", "charge": -2, "series": ["Core-level shifts of the host's atoms around a guest on a site of Al in α-Al₂O₃"], "method": "Every value is calculated by DFT, and not measured, in the plane-wave PAW program VASP 6.6.1. The cell has 190 sites, on a lattice from r²SCAN in our DFT code, with one mean-value k-point, a cutoff of 410 eV and the PAW files Al_GW, Li_GW and O. The start is the lowest state of this charge in an earlier search of many sites, shapes and spins, in r²SCAN and HSE06. Its relaxation is in the meta-GGA r²SCAN, as a closed shell. That state's bonds, charges and core levels are used to choose at most three atoms, within 5.5 Å of the defect. On that structure, r²SCAN, the screened hybrid HSE06 and the GGA PBEsol give each one's binding energy as the difference of two total energies (ΔSCF), without and with a whole core hole. Its electron leaves the cell, the valence electrons relax, and the atoms and the other core electrons are held. The hole has no spin, and there is no spin–orbit coupling. Such an energy holds a constant of the PAW file, so only its shift is given, from a reference in the same supercell. Our own code aligns each cell with the perfect one by its far atoms' core levels, and takes out the potential of a charged defect's images, as Kumagai and Oba's point charges (Phys. Rev. B 89, 195205) in the crystal's calculated static permittivity. Bader charges are from critic2, with the smooth valence density summed in the whole density's basins, so they can differ from all-electron ones. The warm-ups start from neutral atoms' density, which in a charged cell draws a harmless warning from VASP's mixer (BRMIX).", "definitions": "A positive shift is to a higher binding energy. It's that between two peaks of one sample, with one Fermi level, in the limit of few defects. A defect that moves the Fermi level also moves all the peaks together, which isn't counted. A charged defect's own potential is counted, with no screening by free carriers or by a nearby defect of the other sign. The initial-state part is from the Kohn–Sham core level in the ground state, and the screening part is the rest, which is negative where the electrons screen the hole better than at the reference. The final state is the one that an SCF with a closed shell reached, and there are no satellites, widths or intensities. Few atoms lie beside a dilute defect, so a shift doesn't show that its peak could be seen. A small v is a vacancy.", "lab_check": "This method missed its lab check, whose mark was a mean miss of 25%. On 36 shifts of a host's atom with one or two known bonds changed, r²SCAN's mean miss was 0.63 eV, or 56% of the measured shifts' mean size (59% in HSE06 and 52% in PBEsol). Of the 34 that were measured at 0.3 eV or more, it gave 33 the right sign and 1 almost no shift, but it gave the smaller shift of Si–H in silicon the wrong sign. All are lines of O, C, Si, Ge or As, so no metal's line was checked, and none was measured at a lone defect in a bulk crystal. They are of the same bond at a surface, at an interface or in a film, where its strain, screening and charge differ. Our shift was too large in 13 of the 14 where our defect was charged (mostly O–H), and too small in 15 of the 22 where it was neutral. On 6 shifts between two forms of a guest, mostly in heavily doped or implanted samples, r²SCAN's mean miss was 2.55 eV (89%), with every sign right. Most of that miss is from two shifts in SiO₂ between forms of opposite charge, which it made about 2.5 times too large.", "known_error": "In our tests in r²SCAN, a cell about twice as large moved 35 shifts at 16 charged defects by a mean 0.02 eV (1.5% of their mean size) and at most 0.08, and 12 shifts at 6 neutral ones by a mean 0.04 eV (6%) and at most 0.15, at a deep defect in silicon. A cutoff of 600 eV with harder PAW files for the light elements moved 20 shifts by a mean 0.01 eV (0.7%). Like atoms' core levels in the perfect cells differ by up to 0.04 eV, and mostly by under 0.01, so a shift of under 0.1 eV means little. Searching 61 defects again, with three times the random moves, found a lower state at 7 of their 183 stable charges (4%).", "notes": ["Li's own line isn't given, as this defect is the reference for Li's other forms in this crystal.", "In our tests on a few gas molecules, the frozen core of this PAW file for Al put two Al 2p shifts a mean 0.15 eV (12%) off all-electron ΔSCF's in PySCF."], "lines": [{"line": "O 1s", "atom": "O3", "which": "the O whose bonds the defect changes most, or one of several such, which is on or near a site of its own, 1.9 Å from the nearest part of the defect", "neighbours_in_r²SCAN": "3 Al at 1.79 to 1.87 Å and 1 Li at 1.92 Å", "Bader_charge_in_r²SCAN_e": -1.65, "against": "the line of O in the perfect crystal", "shift_eV": {"r²SCAN": -1.67, "HSE06": -1.66, "PBEsol": -1.62}, "agreement_between_methods": "The three methods agree on the sign. They span 0.05 eV, or 3% of their mean size.", "parts_in_r²SCAN_eV": {"initial_state": -1.8, "screening": 0.13}, "alignment_and_images_included_in_r²SCAN_eV": -0.75, "reference_sites_in_r²SCAN": [{"neighbours": "4 Al at 1.86 to 1.97 Å", "Bader_charge_e": -1.67}]}, {"line": "Al 2p", "atom": "Al8", "which": "of the Al at and around the defect, the one with the largest initial-state shift, which is on or near a site of its own, 2.7 Å from the nearest part of the defect", "neighbours_in_r²SCAN": "6 O at 1.88 to 1.94 Å", "Bader_charge_in_r²SCAN_e": 2.51, "against": "the line of Al in the perfect crystal", "shift_eV": {"r²SCAN": -1.22, "HSE06": -1.22, "PBEsol": -1.18}, "agreement_between_methods": "The three methods agree on the sign. They span 0.04 eV, or 3% of their mean size.", "parts_in_r²SCAN_eV": {"initial_state": -1.23, "screening": 0.01}, "alignment_and_images_included_in_r²SCAN_eV": -0.74, "reference_sites_in_r²SCAN": [{"neighbours": "6 O at 1.86 to 1.97 Å", "Bader_charge_e": 2.51}]}], "structure_in_r²SCAN": {"shape": "One Li lies on a 6-fold site of Al, with 6 O at 1.92 to 2.18 Å.", "largest_force_eV_per_Å": 0.02, "triplet_above_the_closed_shell_at_this_structure_and_k_point_eV": 7.31, "nearest_and_most_shifted_atoms": {"columns": "atom, x, y and z (Å from the defect's middle), Bader charge (e), and initial-state shift (eV; Al 2p and O 1s) from its own site in the perfect crystal, or for one of the defect's own atoms from its reference", "rows": ["Li1 0.000 0.000 0.000 +0.85 –", "O2 -1.006 -1.462 0.731 -1.65 -1.80", "O3 1.770 -0.139 0.730 -1.65 -1.80", "O4 -0.764 1.604 0.730 -1.65 -1.80", "O5 0.761 -1.316 -1.558 -1.65 -1.69", "O6 -1.522 0.001 -1.558 -1.65 -1.69", "O7 0.761 1.319 -1.558 -1.65 -1.69", "Al8 0.000 0.001 -2.655 +2.51 -1.23", "Al9 2.291 -1.319 -0.626 +2.51 -1.01", "Al10 -2.289 -1.323 -0.626 +2.51 -1.01", "Al11 -0.002 2.646 -0.625 +2.51 -1.02", "Al12 -0.011 -2.723 1.510 +2.51 -0.87", "Al13 -2.353 1.373 1.510 +2.51 -0.87", "Al14 2.365 1.354 1.510 +2.51 -0.87", "O15 1.648 -2.647 0.696 -1.68 -0.78", "O16 -3.118 -0.102 0.696 -1.68 -0.78"]}, "primitive_cell_Å": ["-4.7596 0.0000 0.0000", "2.3798 -4.1219 0.0000", "-2.3798 1.3740 4.3321"], "supercell_matrix": [[-2, -3, -1], [0, 2, -1], [3, 0, -1]], "nearest_image_Å": 12.7}, "run_times": ["r²SCAN relaxation in VASP, with core levels and a triplet's single point (190 atoms): 617 s on 16 vCPUs (AMD EPYC).", "r²SCAN relaxation of the perfect cell in VASP, with core levels and Bader charges (190 atoms): 284 s on 16 vCPUs (AMD EPYC).", "r²SCAN single point in VASP, and its Bader charges in critic2, 2 runs (190 atoms): 224 to 226 s each on 16 vCPUs (AMD EPYC).", "r²SCAN single points without a core hole and with each, in VASP, from a semilocal warm-up, 3 runs (190 atoms): 305 to 418 s each on 16 vCPUs (AMD EPYC, Intel Xeon).", "HSE06 single point without a core hole, in VASP, from a semilocal warm-up, 2 runs (190 atoms): 979 to 1,284 s each on 16 vCPUs (AMD EPYC).", "HSE06 single point with a core hole, in VASP, from a semilocal warm-up, 4 runs (190 atoms): 906 to 1,133 s each on 16 vCPUs (AMD EPYC, Intel Xeon).", "PBEsol single points without a core hole and with each, in VASP, from a semilocal warm-up, 3 runs (190 atoms): 177 to 444 s each on 16 vCPUs (AMD EPYC).", "PBEsol single point without a core hole, in VASP, from a semilocal warm-up (190 atoms): 63 s on 16 vCPUs (Intel Xeon)."]}